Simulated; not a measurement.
{"formula": "ZrPtAl", "space_group": "P-62m", "property": "electric field gradients and quadrupole couplings", "method": {"name": "r²SCAN", "program": "dft", "known_error": "In our tests on 74 crystals, 83 quadrupole couplings of various elements lay typically 10% from the measured ones, and within 25% four times in five, though small ones can be far off."}, "notes": ["The gradients are for atoms at rest. Vzz is the tensor's principal value of largest size. A coupling is the size of eQVzz/h, for the isotope's tabulated quadrupole moment Q (Stone, IAEA, INDC(NDS)-0833, 2021). A site's number counts its element's sites in the structure's order.", "Spin–orbit coupling is left out, which can move the gradients at and beside Pt. In our tests it moved some heavy elements' by next to nothing, and Bi's in Bi₂Se₃ by over half."], "caution": "Some of these results are doubtful; see the notes after them.", "structure": {"cell": {"a": 6.799, "c": 3.986}, "sites": [["Zr", "3f", 0.4145, 0, 0], ["Pt", "1a", 0, 0, 0], ["Pt", "2d", "1/3", "2/3", 0.5], ["Al", "3g", 0.7523, 0, 0.5]], "relaxed_in": "r²SCAN", "starting_structure": "a calculated one from the Materials Project"}, "values": {"sites": {"Zr": {"Vzz_1e21_V_per_m2": 5.98, "asymmetry": 0.65, "isotope": "91Zr", "quadrupole_coupling_size_MHz": 25.4, "highest_NQR_line_MHz": 7.13}, "Pt1": {"Vzz_1e21_V_per_m2": null}, "Pt2": {"Vzz_1e21_V_per_m2": null}, "Al": {"Vzz_1e21_V_per_m2": 0.59, "asymmetry": 0.7, "Vzz_axis": "at right angles to c", "isotope": "27Al", "quadrupole_coupling_size_MHz": 2.09, "highest_NQR_line_MHz": 0.581}}}, "ground_state": {"method": "r²SCAN", "program": "dft", "energy_above_hull_meV_per_atom": 0, "magnetic_order": "none"}, "notes_on_the_results": {"notes": ["In 10²¹ V/m², Vzz comes out as −11.1 (asymmetry 0.00) at Pt1 and +8.24 (asymmetry 0.00) at Pt2. That isn't given as a value, since it's what is left of large parts that cancel, on which our codes have disagreed.", "By Löwdin's projections, Al's p orbital along the axis of Vzz holds 0.78 electrons, and the two across it 0.88 each on average. These counts move charge from anions to cations, so they compare only between sites with like neighbours, and to about 0.03 electron. So small an imbalance says little about the gradient.", "At Zr, a coarser mesh of k-points may change the gradient by up to a quarter, or by 0.04 × 10²¹ V/m² where it is small."]}, "run_times": {"this_property": ["r²SCAN single point with electric field gradients (9 atoms, 3,024 k-points): 8 s on 16 vCPUs (AMD EPYC).", "r²SCAN single point with electric field gradients (9 atoms, 1,600 k-points): 45 s on 4 vCPUs (AMD EPYC).", "r²SCAN single point (9 atoms, 832 k-points): 30 s on 4 vCPUs (AMD EPYC).", "Together these used 7.1 vCPU-minutes."]}}